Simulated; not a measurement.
{"series": "A molecule breaks one of a surface atom's bonds (the etchant: HF; the proton's relay: none; the surface: α-cristobalite SiO₂(101) with 4.9 single silanols per nm²; the site: 1; the bond: to *O (a back bond); the atom's bonds to the solid: 1; the added atom: Si through O)", "what_changes": "the atom's end groups", "about": "These values are gathered from the members' own records, and the series may have further members that aren't given here. A pair of members is compared in the methods that have both. The methods disagree on it if two put it in opposite orders, each by more than any stated margin, and it's otherwise too close to tell if one is within that margin. Signs are counted likewise. A percentage is null where the mean size is within the margin. Agreement between methods doesn't show that they're right.", "quantities": [{"quantity": "the barrier from the lowest earlier minimum on the surface to the saddle, in eV", "methods_and_checks": ["Plane-wave PAW DFT on slabs in VASP 6.6.1, with no zero-point terms. A learned potential proposed the structures, r²SCAN+rVV10 converged them, and any other method is a single point on those. Where 17 saddles from the same search were set against experiments, mostly for small molecules on silicon and metals, r²SCAN+rVV10's energy from the gas was off by 0.38 eV on average (70% of their mean size), and too low in 16. Against seven measured activation energies of eliminations from silanes, halodisilanes and germanes in the gas, r²SCAN+rVV10 with zero-point terms was off by 0.18 eV on average (8%), and missed our mark on the changes between like reactions (0.28 eV off, or about 100% of their mean size). On those molecules ωB97M-V (7%) and CCSD(T) (5%) met our marks. The highest step of one atom's removal didn't predict the measured activation energies of eight whole etches of Si and SiO₂, and missed our mark. Three of those, all by halogens or their atoms, had a stage for which no path to a stable product was found, and the other five were off by 0.8 eV on average (about 80%). These checks, and any counts of repeated searches, are from calculations in our DFT code, another code. The quickest 26 of 28 steps that were searched afresh in both codes had the same sort of outcome, though in one a search found only a part of the path. Their r²SCAN+rVV10 barriers and other energies differed by a mean 0.018 eV (under 2%), and by at most 0.05 eV but for two reaction energies (0.13 and 0.28 eV), whose searches probably found different products. The other 2 weren't compared. RPBE has no dispersion term, so can put a state that dispersion binds, as it does a large adsorbed molecule, far too high. The methods' agreement is therefore also counted without it. A value “on a cluster” is a hybrid's on the slab, corrected to the named method on a cluster that is cut from it, and so isn't independent of that hybrid's."], "members": [{"member": "(CH₃)₃", "note": "Its own record lists a doubt.", "r²SCAN+rVV10": 1.45, "CCSD(T) on a cluster": 1.57, "HSE06-D3(BJ)": 1.56, "rev-vdW-DF2": 1.37, "RPBE": 1.42, "ωB97M-V on a cluster": 1.47}, {"member": "F(CH₃)₂", "note": "Its own record lists a doubt.", "r²SCAN+rVV10": 1.32, "HSE06-D3(BJ)": 1.43, "rev-vdW-DF2": 1.27, "RPBE": 1.39}, {"member": "F₂(CH₃)", "r²SCAN+rVV10": 1.28, "CCSD(T) on a cluster": 1.48, "HSE06-D3(BJ)": 1.35, "rev-vdW-DF2": 1.22, "RPBE": 1.24, "ωB97M-V on a cluster": 1.36}, {"member": "F₃", "r²SCAN+rVV10": 1.19, "CCSD(T) on a cluster": 1.39, "HSE06-D3(BJ)": 1.25, "rev-vdW-DF2": 1.15, "RPBE": 1.24, "ωB97M-V on a cluster": 1.28}], "agreement": {"margin": 0.03, "all methods but CCSD(T) on a cluster and RPBE and ωB97M-V on a cluster": {"on_each_member's_sign": {"agree": 4, "disagree": 0}, "on_each_pair's_order": {"agree": 6, "disagree": 0}}, "all methods": {"on_each_member's_sign": {"agree": 4, "disagree": 0}, "on_each_pair's_order": {"agree": 4, "disagree": 0, "too_close_to_tell": 2}}, "HSE06-D3(BJ) against r²SCAN+rVV10": {"on_each_member's_sign": {"agree": 4, "disagree": 0}, "on_each_pair's_order": {"agree": 6, "disagree": 0}, "mean_difference": 0.0875, "mean_absolute_difference_as_percent_of_the_mean_size": 6.7, "mean_absolute_difference_in_changes_between_members_as_percent_of_their_mean_size": 23.2}, "rev-vdW-DF2 against r²SCAN+rVV10": {"on_each_member's_sign": {"agree": 4, "disagree": 0}, "on_each_pair's_order": {"agree": 6, "disagree": 0}, "mean_difference": -0.0575, "mean_absolute_difference_as_percent_of_the_mean_size": 4.4, "mean_absolute_difference_in_changes_between_members_as_percent_of_their_mean_size": 15.9}, "RPBE against r²SCAN+rVV10": {"on_each_member's_sign": {"agree": 4, "disagree": 0}, "on_each_pair's_order": {"agree": 4, "disagree": 0, "too_close_to_tell": 2}, "mean_difference": 0.0125, "mean_absolute_difference_as_percent_of_the_mean_size": 3.6, "mean_absolute_difference_in_changes_between_members_as_percent_of_their_mean_size": 50.0}, "CCSD(T) on a cluster against r²SCAN+rVV10": {"on_each_member's_sign": {"agree": 3, "disagree": 0}, "on_each_pair's_order": {"agree": 3, "disagree": 0}, "mean_difference": 0.173, "mean_absolute_difference_as_percent_of_the_mean_size": 13.3, "mean_absolute_difference_in_changes_between_members_as_percent_of_their_mean_size": 30.8}, "ωB97M-V on a cluster against r²SCAN+rVV10": {"on_each_member's_sign": {"agree": 3, "disagree": 0}, "on_each_pair's_order": {"agree": 3, "disagree": 0}, "mean_difference": 0.0633, "mean_absolute_difference_as_percent_of_the_mean_size": 4.8, "mean_absolute_difference_in_changes_between_members_as_percent_of_their_mean_size": 26.9}}}, {"quantity": "the largest rise on the whole way from the reactants to the products, any desorption included, in eV", "methods_and_checks": ["Plane-wave PAW DFT on slabs in VASP 6.6.1, with no zero-point terms. A learned potential proposed the structures, r²SCAN+rVV10 converged them, and any other method is a single point on those. Where 17 saddles from the same search were set against experiments, mostly for small molecules on silicon and metals, r²SCAN+rVV10's energy from the gas was off by 0.38 eV on average (70% of their mean size), and too low in 16. Against seven measured activation energies of eliminations from silanes, halodisilanes and germanes in the gas, r²SCAN+rVV10 with zero-point terms was off by 0.18 eV on average (8%), and missed our mark on the changes between like reactions (0.28 eV off, or about 100% of their mean size). On those molecules ωB97M-V (7%) and CCSD(T) (5%) met our marks. The highest step of one atom's removal didn't predict the measured activation energies of eight whole etches of Si and SiO₂, and missed our mark. Three of those, all by halogens or their atoms, had a stage for which no path to a stable product was found, and the other five were off by 0.8 eV on average (about 80%). These checks, and any counts of repeated searches, are from calculations in our DFT code, another code. The quickest 26 of 28 steps that were searched afresh in both codes had the same sort of outcome, though in one a search found only a part of the path. Their r²SCAN+rVV10 barriers and other energies differed by a mean 0.018 eV (under 2%), and by at most 0.05 eV but for two reaction energies (0.13 and 0.28 eV), whose searches probably found different products. The other 2 weren't compared. RPBE has no dispersion term, so can put a state that dispersion binds, as it does a large adsorbed molecule, far too high. The methods' agreement is therefore also counted without it. A value “on a cluster” is a hybrid's on the slab, corrected to the named method on a cluster that is cut from it, and so isn't independent of that hybrid's."], "members": [{"member": "(CH₃)₃", "note": "Its own record lists a doubt.", "r²SCAN+rVV10": 1.45, "CCSD(T) on a cluster": 1.57, "HSE06-D3(BJ)": 1.56, "rev-vdW-DF2": 1.37, "RPBE": 1.42, "ωB97M-V on a cluster": 1.47}, {"member": "F(CH₃)₂", "note": "Its own record lists a doubt.", "r²SCAN+rVV10": 1.32, "HSE06-D3(BJ)": 1.43, "rev-vdW-DF2": 1.27, "RPBE": 1.39}, {"member": "F₂(CH₃)", "r²SCAN+rVV10": 1.28, "CCSD(T) on a cluster": 1.48, "HSE06-D3(BJ)": 1.35, "rev-vdW-DF2": 1.22, "RPBE": 1.24, "ωB97M-V on a cluster": 1.36}, {"member": "F₃", "r²SCAN+rVV10": 1.19, "CCSD(T) on a cluster": 1.39, "HSE06-D3(BJ)": 1.25, "rev-vdW-DF2": 1.15, "RPBE": 1.24, "ωB97M-V on a cluster": 1.28}], "agreement": {"margin": 0.03, "all methods but CCSD(T) on a cluster and RPBE and ωB97M-V on a cluster": {"on_each_member's_sign": {"agree": 4, "disagree": 0}, "on_each_pair's_order": {"agree": 6, "disagree": 0}}, "all methods": {"on_each_member's_sign": {"agree": 4, "disagree": 0}, "on_each_pair's_order": {"agree": 4, "disagree": 0, "too_close_to_tell": 2}}, "HSE06-D3(BJ) against r²SCAN+rVV10": {"on_each_member's_sign": {"agree": 4, "disagree": 0}, "on_each_pair's_order": {"agree": 6, "disagree": 0}, "mean_difference": 0.0875, "mean_absolute_difference_as_percent_of_the_mean_size": 6.7, "mean_absolute_difference_in_changes_between_members_as_percent_of_their_mean_size": 23.2}, "rev-vdW-DF2 against r²SCAN+rVV10": {"on_each_member's_sign": {"agree": 4, "disagree": 0}, "on_each_pair's_order": {"agree": 6, "disagree": 0}, "mean_difference": -0.0575, "mean_absolute_difference_as_percent_of_the_mean_size": 4.4, "mean_absolute_difference_in_changes_between_members_as_percent_of_their_mean_size": 15.9}, "RPBE against r²SCAN+rVV10": {"on_each_member's_sign": {"agree": 4, "disagree": 0}, "on_each_pair's_order": {"agree": 4, "disagree": 0, "too_close_to_tell": 2}, "mean_difference": 0.0125, "mean_absolute_difference_as_percent_of_the_mean_size": 3.6, "mean_absolute_difference_in_changes_between_members_as_percent_of_their_mean_size": 50.0}, "CCSD(T) on a cluster against r²SCAN+rVV10": {"on_each_member's_sign": {"agree": 3, "disagree": 0}, "on_each_pair's_order": {"agree": 3, "disagree": 0}, "mean_difference": 0.173, "mean_absolute_difference_as_percent_of_the_mean_size": 13.3, "mean_absolute_difference_in_changes_between_members_as_percent_of_their_mean_size": 30.8}, "ωB97M-V on a cluster against r²SCAN+rVV10": {"on_each_member's_sign": {"agree": 3, "disagree": 0}, "on_each_pair's_order": {"agree": 3, "disagree": 0}, "mean_difference": 0.0633, "mean_absolute_difference_as_percent_of_the_mean_size": 4.8, "mean_absolute_difference_in_changes_between_members_as_percent_of_their_mean_size": 26.9}}}, {"quantity": "the saddle's energy from the gas, in eV", "methods_and_checks": ["Plane-wave PAW DFT on slabs in VASP 6.6.1, with no zero-point terms. A learned potential proposed the structures, r²SCAN+rVV10 converged them, and any other method is a single point on those. Where 17 saddles from the same search were set against experiments, mostly for small molecules on silicon and metals, r²SCAN+rVV10's energy from the gas was off by 0.38 eV on average (70% of their mean size), and too low in 16. Against seven measured activation energies of eliminations from silanes, halodisilanes and germanes in the gas, r²SCAN+rVV10 with zero-point terms was off by 0.18 eV on average (8%), and missed our mark on the changes between like reactions (0.28 eV off, or about 100% of their mean size). On those molecules ωB97M-V (7%) and CCSD(T) (5%) met our marks. The highest step of one atom's removal didn't predict the measured activation energies of eight whole etches of Si and SiO₂, and missed our mark. Three of those, all by halogens or their atoms, had a stage for which no path to a stable product was found, and the other five were off by 0.8 eV on average (about 80%). These checks, and any counts of repeated searches, are from calculations in our DFT code, another code. The quickest 26 of 28 steps that were searched afresh in both codes had the same sort of outcome, though in one a search found only a part of the path. Their r²SCAN+rVV10 barriers and other energies differed by a mean 0.018 eV (under 2%), and by at most 0.05 eV but for two reaction energies (0.13 and 0.28 eV), whose searches probably found different products. The other 2 weren't compared. RPBE has no dispersion term, so can put a state that dispersion binds, as it does a large adsorbed molecule, far too high. The methods' agreement is therefore also counted without it. A value “on a cluster” is a hybrid's on the slab, corrected to the named method on a cluster that is cut from it, and so isn't independent of that hybrid's."], "members": [{"member": "(CH₃)₃", "note": "Its own record lists a doubt.", "r²SCAN+rVV10": 0.72, "CCSD(T) on a cluster": 0.98, "HSE06-D3(BJ)": 0.9, "rev-vdW-DF2": 0.71, "RPBE": 1.14, "ωB97M-V on a cluster": 0.84}, {"member": "F(CH₃)₂", "note": "Its own record lists a doubt.", "r²SCAN+rVV10": 0.52, "CCSD(T) on a cluster": 0.8, "HSE06-D3(BJ)": 0.67, "rev-vdW-DF2": 0.54, "RPBE": 0.93, "ωB97M-V on a cluster": 0.66}, {"member": "F₂(CH₃)", "r²SCAN+rVV10": 0.57, "CCSD(T) on a cluster": 0.86, "HSE06-D3(BJ)": 0.73, "rev-vdW-DF2": 0.6, "RPBE": 1.02, "ωB97M-V on a cluster": 0.73}, {"member": "F₃", "r²SCAN+rVV10": 0.55, "CCSD(T) on a cluster": 0.84, "HSE06-D3(BJ)": 0.7, "rev-vdW-DF2": 0.58, "RPBE": 0.97, "ωB97M-V on a cluster": 0.71}], "agreement": {"margin": 0.03, "all methods but CCSD(T) on a cluster and RPBE and ωB97M-V on a cluster": {"on_each_member's_sign": {"agree": 4, "disagree": 0}, "on_each_pair's_order": {"agree": 4, "disagree": 0, "too_close_to_tell": 2}}, "all methods": {"on_each_member's_sign": {"agree": 4, "disagree": 0}, "on_each_pair's_order": {"agree": 4, "disagree": 0, "too_close_to_tell": 2}}, "HSE06-D3(BJ) against r²SCAN+rVV10": {"on_each_member's_sign": {"agree": 4, "disagree": 0}, "on_each_pair's_order": {"agree": 4, "disagree": 0, "too_close_to_tell": 2}, "mean_difference": 0.16, "mean_absolute_difference_as_percent_of_the_mean_size": 27.1, "mean_absolute_difference_in_changes_between_members_as_percent_of_their_mean_size": 16.1}, "rev-vdW-DF2 against r²SCAN+rVV10": {"on_each_member's_sign": {"agree": 4, "disagree": 0}, "on_each_pair's_order": {"agree": 4, "disagree": 0, "too_close_to_tell": 2}, "mean_difference": 0.0175, "mean_absolute_difference_as_percent_of_the_mean_size": 3.8, "mean_absolute_difference_in_changes_between_members_as_percent_of_their_mean_size": 21.0}, "CCSD(T) on a cluster against r²SCAN+rVV10": {"on_each_member's_sign": {"agree": 4, "disagree": 0}, "on_each_pair's_order": {"agree": 4, "disagree": 0, "too_close_to_tell": 2}, "mean_difference": 0.28, "mean_absolute_difference_as_percent_of_the_mean_size": 47.5, "mean_absolute_difference_in_changes_between_members_as_percent_of_their_mean_size": 16.1}, "RPBE against r²SCAN+rVV10": {"on_each_member's_sign": {"agree": 4, "disagree": 0}, "on_each_pair's_order": {"agree": 4, "disagree": 0, "too_close_to_tell": 2}, "mean_difference": 0.425, "mean_absolute_difference_as_percent_of_the_mean_size": 72.0, "mean_absolute_difference_in_changes_between_members_as_percent_of_their_mean_size": 19.4}, "ωB97M-V on a cluster against r²SCAN+rVV10": {"on_each_member's_sign": {"agree": 4, "disagree": 0}, "on_each_pair's_order": {"agree": 4, "disagree": 0, "too_close_to_tell": 2}, "mean_difference": 0.145, "mean_absolute_difference_as_percent_of_the_mean_size": 24.6, "mean_absolute_difference_in_changes_between_members_as_percent_of_their_mean_size": 22.6}}}, {"quantity": "the adsorption energy, in eV", "methods_and_checks": ["Plane-wave PAW DFT on slabs in VASP 6.6.1, with no zero-point terms. A learned potential proposed the structures, r²SCAN+rVV10 converged them, and any other method is a single point on those. Where 17 saddles from the same search were set against experiments, mostly for small molecules on silicon and metals, r²SCAN+rVV10's energy from the gas was off by 0.38 eV on average (70% of their mean size), and too low in 16. Against seven measured activation energies of eliminations from silanes, halodisilanes and germanes in the gas, r²SCAN+rVV10 with zero-point terms was off by 0.18 eV on average (8%), and missed our mark on the changes between like reactions (0.28 eV off, or about 100% of their mean size). On those molecules ωB97M-V (7%) and CCSD(T) (5%) met our marks. The highest step of one atom's removal didn't predict the measured activation energies of eight whole etches of Si and SiO₂, and missed our mark. Three of those, all by halogens or their atoms, had a stage for which no path to a stable product was found, and the other five were off by 0.8 eV on average (about 80%). These checks, and any counts of repeated searches, are from calculations in our DFT code, another code. The quickest 26 of 28 steps that were searched afresh in both codes had the same sort of outcome, though in one a search found only a part of the path. Their r²SCAN+rVV10 barriers and other energies differed by a mean 0.018 eV (under 2%), and by at most 0.05 eV but for two reaction energies (0.13 and 0.28 eV), whose searches probably found different products. The other 2 weren't compared. RPBE has no dispersion term, so can put a state that dispersion binds, as it does a large adsorbed molecule, far too high. The methods' agreement is therefore also counted without it. A value “on a cluster” is a hybrid's on the slab, corrected to the named method on a cluster that is cut from it, and so isn't independent of that hybrid's."], "members": [{"member": "(CH₃)₃", "note": "Its own record lists a doubt.", "r²SCAN+rVV10": -0.73, "CCSD(T) on a cluster": -0.59, "HSE06-D3(BJ)": -0.66, "rev-vdW-DF2": -0.66, "RPBE": -0.28, "ωB97M-V on a cluster": -0.63}, {"member": "F(CH₃)₂", "note": "Its own record lists a doubt.", "r²SCAN+rVV10": -0.8, "HSE06-D3(BJ)": -0.76, "rev-vdW-DF2": -0.73, "RPBE": -0.46}, {"member": "F₂(CH₃)", "r²SCAN+rVV10": -0.71, "CCSD(T) on a cluster": -0.61, "HSE06-D3(BJ)": -0.62, "rev-vdW-DF2": -0.62, "RPBE": -0.22, "ωB97M-V on a cluster": -0.63}, {"member": "F₃", "r²SCAN+rVV10": -0.64, "CCSD(T) on a cluster": -0.55, "HSE06-D3(BJ)": -0.55, "rev-vdW-DF2": -0.57, "RPBE": -0.28, "ωB97M-V on a cluster": -0.57}], "agreement": {"margin": 0.03, "all methods but CCSD(T) on a cluster and RPBE and ωB97M-V on a cluster": {"on_each_member's_sign": {"agree": 4, "disagree": 0}, "on_each_pair's_order": {"agree": 5, "disagree": 0, "too_close_to_tell": 1}}, "all methods": {"on_each_member's_sign": {"agree": 4, "disagree": 0}, "on_each_pair's_order": {"agree": 3, "disagree": 1, "too_close_to_tell": 2}}, "HSE06-D3(BJ) against r²SCAN+rVV10": {"on_each_member's_sign": {"agree": 4, "disagree": 0}, "on_each_pair's_order": {"agree": 5, "disagree": 0, "too_close_to_tell": 1}, "mean_difference": 0.0725, "mean_absolute_difference_as_percent_of_the_mean_size": 10.1, "mean_absolute_difference_in_changes_between_members_as_percent_of_their_mean_size": 34.0}, "rev-vdW-DF2 against r²SCAN+rVV10": {"on_each_member's_sign": {"agree": 4, "disagree": 0}, "on_each_pair's_order": {"agree": 5, "disagree": 0, "too_close_to_tell": 1}, "mean_difference": 0.075, "mean_absolute_difference_as_percent_of_the_mean_size": 10.4, "mean_absolute_difference_in_changes_between_members_as_percent_of_their_mean_size": 12.0}, "RPBE against r²SCAN+rVV10": {"on_each_member's_sign": {"agree": 4, "disagree": 0}, "on_each_pair's_order": {"agree": 3, "disagree": 1, "too_close_to_tell": 2}, "mean_difference": 0.41, "mean_absolute_difference_as_percent_of_the_mean_size": 56.9, "mean_absolute_difference_in_changes_between_members_as_percent_of_their_mean_size": 108.0}, "CCSD(T) on a cluster against r²SCAN+rVV10": {"on_each_member's_sign": {"agree": 3, "disagree": 0}, "on_each_pair's_order": {"agree": 2, "disagree": 0, "too_close_to_tell": 1}, "mean_difference": 0.11, "mean_absolute_difference_as_percent_of_the_mean_size": 15.9, "mean_absolute_difference_in_changes_between_members_as_percent_of_their_mean_size": 55.6}, "ωB97M-V on a cluster against r²SCAN+rVV10": {"on_each_member's_sign": {"agree": 3, "disagree": 0}, "on_each_pair's_order": {"agree": 2, "disagree": 0, "too_close_to_tell": 1}, "mean_difference": 0.0833, "mean_absolute_difference_as_percent_of_the_mean_size": 12.0, "mean_absolute_difference_in_changes_between_members_as_percent_of_their_mean_size": 33.3}}}, {"quantity": "the reaction energy, in eV", "methods_and_checks": ["Plane-wave PAW DFT on slabs in VASP 6.6.1, with no zero-point terms. A learned potential proposed the structures, r²SCAN+rVV10 converged them, and any other method is a single point on those. Where 17 saddles from the same search were set against experiments, mostly for small molecules on silicon and metals, r²SCAN+rVV10's energy from the gas was off by 0.38 eV on average (70% of their mean size), and too low in 16. Against seven measured activation energies of eliminations from silanes, halodisilanes and germanes in the gas, r²SCAN+rVV10 with zero-point terms was off by 0.18 eV on average (8%), and missed our mark on the changes between like reactions (0.28 eV off, or about 100% of their mean size). On those molecules ωB97M-V (7%) and CCSD(T) (5%) met our marks. The highest step of one atom's removal didn't predict the measured activation energies of eight whole etches of Si and SiO₂, and missed our mark. Three of those, all by halogens or their atoms, had a stage for which no path to a stable product was found, and the other five were off by 0.8 eV on average (about 80%). These checks, and any counts of repeated searches, are from calculations in our DFT code, another code. The quickest 26 of 28 steps that were searched afresh in both codes had the same sort of outcome, though in one a search found only a part of the path. Their r²SCAN+rVV10 barriers and other energies differed by a mean 0.018 eV (under 2%), and by at most 0.05 eV but for two reaction energies (0.13 and 0.28 eV), whose searches probably found different products. The other 2 weren't compared. RPBE has no dispersion term, so can put a state that dispersion binds, as it does a large adsorbed molecule, far too high. The methods' agreement is therefore also counted without it. A value “on a cluster” is a hybrid's on the slab, corrected to the named method on a cluster that is cut from it, and so isn't independent of that hybrid's."], "members": [{"member": "(CH₃)₃", "note": "Its own record lists a doubt.", "r²SCAN+rVV10": -0.16, "CCSD(T) on a cluster": 0.0, "HSE06-D3(BJ)": -0.01, "rev-vdW-DF2": -0.13, "RPBE": -0.52, "ωB97M-V on a cluster": -0.04}, {"member": "F(CH₃)₂", "note": "Its own record lists a doubt.", "r²SCAN+rVV10": -0.07, "CCSD(T) on a cluster": 0.06, "HSE06-D3(BJ)": 0.06, "rev-vdW-DF2": -0.05, "RPBE": -0.36, "ωB97M-V on a cluster": 0.03}, {"member": "F₂(CH₃)", "r²SCAN+rVV10": -0.08, "CCSD(T) on a cluster": 0.02, "HSE06-D3(BJ)": 0.03, "rev-vdW-DF2": -0.09, "RPBE": -0.35, "ωB97M-V on a cluster": 0.0}, {"member": "F₃", "r²SCAN+rVV10": -0.03, "CCSD(T) on a cluster": 0.04, "HSE06-D3(BJ)": 0.06, "rev-vdW-DF2": -0.07, "RPBE": -0.26, "ωB97M-V on a cluster": 0.04}], "agreement": {"margin": 0.03, "all methods but CCSD(T) on a cluster and RPBE and ωB97M-V on a cluster": {"on_each_member's_sign": {"agree": 0, "disagree": 2, "too_close_to_tell": 2}, "on_each_pair's_order": {"agree": 3, "disagree": 0, "too_close_to_tell": 3}}, "all methods": {"on_each_member's_sign": {"agree": 0, "disagree": 2, "too_close_to_tell": 2}, "on_each_pair's_order": {"agree": 2, "disagree": 0, "too_close_to_tell": 4}}, "HSE06-D3(BJ) against r²SCAN+rVV10": {"on_each_member's_sign": {"agree": 0, "disagree": 1, "too_close_to_tell": 3}, "on_each_pair's_order": {"agree": 3, "disagree": 0, "too_close_to_tell": 3}, "mean_difference": 0.12, "mean_absolute_difference_as_percent_of_the_mean_size": 141.2, "mean_absolute_difference_in_changes_between_members_as_percent_of_their_mean_size": 50.0}, "rev-vdW-DF2 against r²SCAN+rVV10": {"on_each_member's_sign": {"agree": 3, "disagree": 0, "too_close_to_tell": 1}, "on_each_pair's_order": {"agree": 3, "disagree": 0, "too_close_to_tell": 3}, "mean_difference": 0.0, "mean_absolute_difference_as_percent_of_the_mean_size": 29.4, "mean_absolute_difference_in_changes_between_members_as_percent_of_their_mean_size": 60.0}, "CCSD(T) on a cluster against r²SCAN+rVV10": {"on_each_member's_sign": {"agree": 0, "disagree": 1, "too_close_to_tell": 3}, "on_each_pair's_order": {"agree": 2, "disagree": 0, "too_close_to_tell": 4}, "mean_difference": 0.115, "mean_absolute_difference_as_percent_of_the_mean_size": 135.3, "mean_absolute_difference_in_changes_between_members_as_percent_of_their_mean_size": 75.0}, "RPBE against r²SCAN+rVV10": {"on_each_member's_sign": {"agree": 3, "disagree": 0, "too_close_to_tell": 1}, "on_each_pair's_order": {"agree": 5, "disagree": 0, "too_close_to_tell": 1}, "mean_difference": -0.287, "mean_absolute_difference_as_percent_of_the_mean_size": 338.2, "mean_absolute_difference_in_changes_between_members_as_percent_of_their_mean_size": 102.5}, "ωB97M-V on a cluster against r²SCAN+rVV10": {"on_each_member's_sign": {"agree": 1, "disagree": 0, "too_close_to_tell": 3}, "on_each_pair's_order": {"agree": 4, "disagree": 0, "too_close_to_tell": 2}, "mean_difference": 0.0925, "mean_absolute_difference_as_percent_of_the_mean_size": 108.8, "mean_absolute_difference_in_changes_between_members_as_percent_of_their_mean_size": 42.5}}}]}